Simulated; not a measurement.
{"title": "On CuCl₂(001), one Cu atom takes 2 Br in exchange for the surface's halide", "sort": "ligand exchange", "process": "A model of a step in thermal atomic layer etching. Materials and reagents are varied systematically, so this pair needn't be a known or workable etch.", "surface": "CuCl₂(001). The reacting atom is one of the top Cu atoms, chosen for its low coordination. It starts with 4 Cl as neighbours, of which no Cl is terminal.", "notation": "Each energy is that of its equation's right side less the left, so it's negative where energy is released. What isn't in square brackets is a gas.", "series": [{"series": "On chlorides, heavier halides and chlorinated surfaces, a metal atom takes 2 Br in exchange for the surface's halide", "what_changes": "the surface", "here": "CuCl₂(001)"}, {"series": "On CuCl₂(001), one Cu atom takes 2 of an anionic ligand in exchange for the surface's halide", "what_changes": "the ligand", "here": "Br"}, {"series": "On CuCl₂(001), one Cu atom takes one Br after another", "what_changes": "their number", "here": 2}, {"series": "On chlorides, heavier halides and chlorinated surfaces, a metal atom takes as many Br as its valence", "what_changes": "the surface", "here": "CuCl₂(001)"}], "method": {"slab": "The slab was cut from the crystal, at r²SCAN+rVV10's lattice, as a stoichiometric and nonpolar one whose ending the learned potential PET-MAD chose. Both its sides were relaxed in r²SCAN+rVV10 before its lowest atoms were held. Its ions start in high spin, all parallel. The searches for lower electronic states keep that order, and no Hubbard U is used. For this record DFT relaxed all but the 30 held atoms of the slab's 90 (Cu₃₀Cl₆₀), in a periodic cell of 13.04 by 13.04 Å at 101° (1.67 nm²) that is 27.5 Å high.", "dft": "Plane-wave PAW DFT in our DFT code, with a cutoff of 570 eV (around which the plane waves fade out), the Γ point alone, Gaussian smearing of 0.02 eV and a dipole correction. Each gas is one molecule in a box, at the same cutoff. Structures were converged on r²SCAN+rVV10's own forces, to 0.03 eV/Å unless a doubt says otherwise, by our optimiser, in which a learned potential only chooses the next point. Each energy is then a single point with a search for lower electronic states, magnetic ones included. The values in HSE06-D3(BJ), rev-vdW-DF2 and RPBE are such single points on r²SCAN+rVV10's structures, and not those methods' own minima or saddles. RPBE has no dispersion term, so can put a state that dispersion binds, as it does a large adsorbed molecule, far too high.", "search": "Each changed surface was searched with the potential PET-MAD-S 1.6, learned from r²SCAN without spin, with D3(BJ) added, in 144 to 480 relaxations from random starts, short hot dynamics, ligands placed anew and hops of anions. The lowest forms were then annealed and ranked again by a second learned potential, for further starts. Only forms in which every ligand is whole and bonded to the reacting atom, and no other metal atom has moved by over 1.6 Å, were counted. Those counts include a deeper search, from new starts and with more moves of anions, for the surface with 2 Br on its Cu atom and 2 Cl fewer and the surface without its Cu atom and 2 Cl. The vacancy was also searched without the limit on moves, which gained 0.1 eV at most. Molecules' shapes and spins were searched with the learned potential OrbMol-v2. DFT relaxed the lowest one or few of each, and its own lowest is given. A lower form may exist.", "crystal": "The bulk crystal is CuCl₂ in the space group C2/m, relaxed in r²SCAN+rVV10, with a 7×7×4 mesh of k-points. It starts as a ferromagnet, and its largest moment in μB ends at 0.7 in HSE06-D3(BJ), 0.5 in RPBE, 0.5 in rev-vdW-DF2 and 0.6 in r²SCAN+rVV10."}, "known_errors": ["This sort missed our check against the temperatures at which chlorosilanes and TiCl₄ begin to etch fluoride powders, which tests only an order. Over 17 cases, the energy of an atom's whole removal from one flat face in r²SCAN+rVV10 put 28 of 38 like pairs (74%) in the measured order, where the mark was 75% and chance gives 50%. Those cases rest on seven slabs, and no other ligand or sort of surface was tested.", "A search with twice the effort and another seed led DFT to a form of one of the changed surfaces over 0.1 eV lower in 11 of 46 repeated cases (by up to 1.33 eV). Those repeats were made without any deeper search. On halides, slabs with 1.5 to 2.1 times the atoms changed 12 cases' energies by 0.076 eV on average (2.1% of their mean size), and by at most 0.22. VASP, on the same structures and where it found the same total moments, changed 26 cases' energies by 0.035 eV on average (1.3% of their mean size), and by at most 0.18. A finer k-mesh changed 24 cases' energies by 0.007 eV on average (0.2% of their mean size), and by at most 0.08.", "With two or more ligands on the atom, one search alone can miss a far lower form. ", "Molecules and crystals passed our check of the changes between like cases, against measured or tabulated enthalpies, which include the vibrations that these energies lack. r²SCAN+rVV10's mean errors, with their shares of the enthalpies' mean size, were 0.17 eV (5%) for 19 sublimations of halides, 0.10 eV (9%) for 13 gaseous dimers and adducts, 0.31 eV (33%) for 9 gas reactions that each exchange two to four F for Cl (half of it from InF₃ alone) and 0.33 eV (35%) for 4 reactions that form gaseous acetylacetonates. In the first two groups its values mostly lie above the enthalpies. On r²SCAN+rVV10's structures the four shares were 4, 8, 50 and 52% in HSE06-D3(BJ); 11, 10, 39 and 46% in rev-vdW-DF2; 43, 42, 41 and 53% in RPBE; 4, 5, 35 and 24% in ωB97M-V.", "Energies are electronic ones, extrapolated to no smearing, with no zero-point, thermal or entropy terms and no spin–orbit coupling. They hold for this slab and coverage, and the slab's size wasn't varied for this case.", "These are differences between minima. No barrier was calculated, nor any decomposition of the ligands, and each gas is the one written molecule, though some would condense or form larger ones."], "values": [{"quantity": "energy to take up the last ligand from its acid", "definition": "[the surface with 1 Br on its Cu atom and 1 Cl fewer] + HBr → [the surface with 2 Br on its Cu atom and 2 Cl fewer] + HCl", "eV": {"r²SCAN+rVV10": -0.14, "HSE06-D3(BJ)": -0.2, "rev-vdW-DF2": -0.15, "RPBE": -0.11}, "agreement": "The 3 methods with dispersion agree on the sign, and span 0.06 eV, or 43% of r²SCAN+rVV10's value. RPBE, without dispersion, has the same sign as r²SCAN+rVV10."}, {"quantity": "energy for the atom to leave with its ligands", "definition": "[the surface with 2 Br on its Cu atom and 2 Cl fewer] → [the surface without its Cu atom and 2 Cl] + CuBr₂", "eV": {"r²SCAN+rVV10": 3.41, "HSE06-D3(BJ)": 3.65, "rev-vdW-DF2": 2.64, "RPBE": 0.99}, "agreement": "The 3 methods with dispersion agree on the sign, and span 1.01 eV, or 30% of r²SCAN+rVV10's value. RPBE, without dispersion, has the same sign as r²SCAN+rVV10."}, {"quantity": "energy for the atom to leave as its plain halide", "definition": "[the starting surface] → [the surface without its Cu atom and 2 Cl] + CuCl₂", "eV": {"r²SCAN+rVV10": 3.57, "HSE06-D3(BJ)": 3.71, "rev-vdW-DF2": 2.79, "RPBE": 1.26}, "agreement": "The 3 methods with dispersion agree on the sign, and span 0.92 eV, or 26% of r²SCAN+rVV10's value. RPBE, without dispersion, has the same sign as r²SCAN+rVV10."}, {"quantity": "energy of the whole removal from this site", "definition": "[the starting surface] + 2 HBr → [the surface without its Cu atom and 2 Cl] + CuBr₂ + 2 HCl", "eV": {"r²SCAN+rVV10": 3.14, "HSE06-D3(BJ)": 3.26, "rev-vdW-DF2": 2.34, "RPBE": 0.8}, "agreement": "The 3 methods with dispersion agree on the sign, and span 0.92 eV, or 29% of r²SCAN+rVV10's value. RPBE, without dispersion, has the same sign as r²SCAN+rVV10."}, {"quantity": "energy of the whole removal from the bulk crystal", "definition": "[one Cu atom's share of the bulk crystal] + 2 HBr → CuBr₂ + 2 HCl", "eV": {"r²SCAN+rVV10": 1.58, "HSE06-D3(BJ)": 1.66, "rev-vdW-DF2": 1.11, "RPBE": 0.07}, "agreement": "The 3 methods with dispersion agree on the sign, and span 0.55 eV, or 35% of r²SCAN+rVV10's value. RPBE, without dispersion, has the same sign as r²SCAN+rVV10."}], "notes": ["In 5 of the slabs the program warned of a lower magnetic state than the order that is kept.", "With 2 Br, 1 Br lies under the surface, and no way there was calculated. So that state's energy isn't that of binding on top.", "In RPBE and rev-vdW-DF2 a slab has next to no gap where r²SCAN+rVV10 gives it one, so those values are less sure.", "HSE06-D3(BJ)'s values are less sure, since the program warned of the surface without its Cu atom and 2 Cl (lower energy magnetic state).", "rev-vdW-DF2's values are less sure, since the program warned of the starting surface, the surface with 1 Br on its Cu atom and 1 Cl fewer, the surface with 2 Br on its Cu atom and 2 Cl fewer, the surface without its Cu atom and 2 Cl, CuBr₂ and CuCl₂ (lower energy magnetic state, fractionally occupied shell).", "RPBE's values are less sure, since the program warned of the starting surface, the surface with 1 Br on its Cu atom and 1 Cl fewer, the surface with 2 Br on its Cu atom and 2 Cl fewer, the surface without its Cu atom and 2 Cl and CuCl₂ (lower energy magnetic state, changed orbitals)."], "states": {"about": "All of these are r²SCAN+rVV10's, unless a key names another method. An atom's number is its place in the cell, and a bonded neighbour is any atom within about 1.3 times the sum of the covalent radii. Atoms' moments are Hirshfeld's. A slab's gap and edges are those of the whole thin slab at its k-points, surface states and underside included, so they aren't the material's own. Where a molecule has no bound empty level, its LUMO is a state of its box. The dipole is the whole cell's, and is positive where its positive end is on top. Numbers differ from state to state. Positions are those of the reacting atom, its ligands and their bonded neighbours, or of the atoms around a vacancy, with the vacuum along +z.", "each": [{"state": "the starting surface", "formula": "Cu₃₀Cl₆₀", "bonded_neighbours_Å": {"Cu22": "Cl46 2.28, Cl54 2.28, Cl73 2.28, Cl81 2.28"}, "bonds_that_tie_it_to_the_surface_Å": {"Cu22": [2.28, 2.28, 2.28, 2.28]}, "bader_charges_e": {"Cu22": 1.01}, "moments_muB": {"cell": 30.0, "Cu22": 0.58, "sizes on the other Cu": "0.58 to 0.58"}, "gap_eV": {"r²SCAN+rVV10": 0.87, "HSE06-D3(BJ)": 2.53}, "band_edges_from_the_vacuum_eV": {"r²SCAN+rVV10": {"highest_filled": -7.12, "lowest_empty": -6.25}, "HSE06-D3(BJ)": {"highest_filled": -7.99, "lowest_empty": -5.46}}, "dipole_e_Å": 0.0, "positions_Å": "Cu22 5.84 7.99 13.11; Cl46 7.50 8.77 11.75; Cl54 5.40 6.21 11.75; Cl73 6.27 9.77 14.47; Cl81 4.18 7.21 14.47"}, {"state": "the surface with 1 Br on its Cu atom and 1 Cl fewer", "formula": "Cu₃₀BrCl₅₉", "other_starts_relaxed_by_dft_lie_higher_by_eV": [0.01, 0.01, 1.7], "bonded_neighbours_Å": {"Cu22": "Cl80 2.27, Cl72 2.28, Cl53 2.28, Br90 2.41"}, "bonds_that_tie_it_to_the_surface_Å": {"Cu22": [2.27, 2.28, 2.28]}, "ligands'_bonds_to_metal_atoms_Å": ["Br: Br90–Cu18 2.41, Br90–Cu22 2.41"], "rise_from_its_starting_place_Å": 0.05, "bader_charges_e": {"Cu22": 0.97, "Br90": -0.39}, "moments_muB": {"cell": 30.0, "Cu22": 0.56, "Br90": 0.27, "sizes on the other Cu": "0.56 to 0.58"}, "gap_eV": {"r²SCAN+rVV10": 0.81, "HSE06-D3(BJ)": 2.45}, "dipole_e_Å": 0.04}, {"state": "the surface with 2 Br on its Cu atom and 2 Cl fewer", "formula": "Cu₃₀Br₂Cl₅₈", "other_starts_relaxed_by_dft_lie_higher_by_eV": [0.02], "bonded_neighbours_Å": {"Cu22": "Cl79 2.27, Cl53 2.28, Br90 2.40, Br89 2.41"}, "bonds_that_tie_it_to_the_surface_Å": {"Cu22": [2.27, 2.28]}, "ligands'_bonds_to_metal_atoms_Å": ["Br: Br89–Cu18 2.41, Br89–Cu22 2.41", "Br: Br90–Cu18 2.40, Br90–Cu22 2.40"], "rise_from_its_starting_place_Å": 0.07, "bader_charges_e": {"Cu22": 0.93, "Br89": -0.39, "Br90": -0.38, "sum over the ligands": -0.78}, "moments_muB": {"cell": 30.0, "Cu22": 0.54, "Br89": 0.26, "Br90": 0.26, "sizes on the other Cu": "0.54 to 0.58"}, "gap_eV": {"r²SCAN+rVV10": 0.71, "HSE06-D3(BJ)": 2.31}, "band_edges_from_the_vacuum_eV": {"r²SCAN+rVV10": {"highest_filled": -6.95, "lowest_empty": -6.24}, "HSE06-D3(BJ)": {"highest_filled": -7.76, "lowest_empty": -5.45}}, "dipole_e_Å": 0.0, "positions_Å": "Cu18 7.97 10.61 13.17; Cu22 5.79 7.95 13.17; Cl53 5.37 6.19 11.78; Cl79 4.13 7.19 14.53; Br89 6.27 9.78 14.67; Br90 7.48 8.79 11.69"}, {"state": "HBr", "formula": "HBr", "bonded_neighbours_Å": {"H1": "Br2 1.42"}, "bader_charges_e": {"H1": 0.13, "Br2": -0.13}}, {"state": "HCl", "formula": "HCl", "bonded_neighbours_Å": {"H1": "Cl2 1.28"}, "bader_charges_e": {"H1": 0.29, "Cl2": -0.29}}, {"state": "the surface without its Cu atom and 2 Cl", "formula": "Cu₂₉Cl₅₈", "other_starts_relaxed_by_dft_lie_higher_by_eV": [0.18, 0.59], "bonded_neighbours_Å": {"Cl53": "Cu24 2.13, Cu10 2.65", "Cl45": "Cu18 2.13, Cu6 2.65", "Cu24": "Cl53 2.13, Cl84 2.23, Cl61 2.26, Cl81 2.55", "Cu18": "Cl45 2.13, Cl69 2.23, Cl39 2.26, Cl70 2.55", "Cu10": "Cl54 2.27, Cl51 2.28, Cl62 2.29, Cl59 2.32, Cl53 2.65", "Cu6": "Cl54 2.27, Cl51 2.28, Cl46 2.29, Cl43 2.32, Cl45 2.65"}, "moments_muB": {"cell": 29.0, "sizes on the other Cu": "0.57 to 0.59"}, "gap_eV": {"r²SCAN+rVV10": 0.5, "HSE06-D3(BJ)": 2.05}, "dipole_e_Å": 0.07, "positions_Å": "Cu6 9.26 7.32 13.03; Cu10 7.19 4.78 13.03; Cu18 7.91 10.75 12.78; Cu24 3.55 5.42 12.78; Cl45 7.45 8.87 11.88; Cl53 5.30 6.25 11.88"}, {"state": "CuBr₂", "formula": "CuBr₂", "bonded_neighbours_Å": {"Cu1": "Br3 2.17, Br2 2.17"}, "bader_charges_e": {"Cu1": 0.71, "Br2": -0.35, "Br3": -0.35}, "moments_muB": {"molecule": 1.0, "Cu1": 0.43, "Br2": 0.29, "Br3": 0.29}, "homo_lumo_gap_eV": {"r²SCAN+rVV10": 0.33, "HSE06-D3(BJ)": 1.66}, "positions_Å": "Cu1 8.01 7.99 8.50; Br2 8.51 7.87 6.39; Br3 7.50 8.14 10.61"}, {"state": "CuCl₂", "formula": "CuCl₂", "bonded_neighbours_Å": {"Cu1": "Cl2 2.03, Cl3 2.03"}, "bader_charges_e": {"Cu1": 0.87, "Cl3": -0.43}, "moments_muB": {"molecule": 1.0, "Cu1": 0.49, "Cl2": 0.26, "Cl3": 0.26}}]}, "run_times": ["r²SCAN+rVV10 relaxation in our DFT code, with the learned potential PET-MAD choosing the steps, 15 runs (87 to 90 atoms): 189 to 719 s each on 16 vCPUs (AMD EPYC, Intel Xeon).", "r²SCAN+rVV10 single point in our DFT code, with a search for lower electronic states, 15 runs (87 to 90 atoms): 120 to 626 s each on 16 vCPUs (AMD EPYC, Intel Xeon, Intel Xeon 6975P-C).", "search for low forms with the learned potential PET-MAD and D3(BJ), 7 runs (87 to 90 atoms): 427 to 1,837 s each on 16 vCPUs (AMD EPYC, Intel Xeon).", "search for low forms with the learned potential PET-MAD and D3(BJ) (90 atoms): 885 s on 32 vCPUs (Intel Xeon).", "rev-vdW-DF2 single point in our DFT code, with a search for lower electronic states, 5 runs (87 to 90 atoms): 92 to 682 s each on 16 vCPUs (AMD EPYC).", "RPBE single point in our DFT code, with a search for lower electronic states, 5 runs (87 to 90 atoms): 75 to 236 s each on 16 vCPUs (AMD EPYC, Intel Xeon).", "HSE06-D3(BJ) single point in our DFT code, with a search for lower electronic states, 3 runs (87 to 90 atoms): 19 to 24 s each on one H200.", "anneals by molecular dynamics, and relaxations with a learned potential, and not DFT, 4 runs (87 to 90 atoms): 37 to 116 s each on one shared H100.", "HSE06-D3(BJ) single point in our DFT code, with a search for lower electronic states, 2 runs (90 atoms): 504 to 567 s each on 16 vCPUs (Intel Xeon).", "search for a molecule's low forms with the learned potential OrbMol-v2, 4 runs (2 to 3 atoms): 9 to 12 s each on 8 vCPUs (AMD EPYC).", "r²SCAN+rVV10 relaxation of a molecule in our DFT code, with the learned potential OrbMol-v2 choosing the steps, 4 runs (2 to 3 atoms): 13 to 127 s each on 16 vCPUs (AMD EPYC).", "r²SCAN+rVV10 single point of a molecule in our DFT code, with a search for lower electronic states, 3 runs (2 to 3 atoms): 36 to 78 s each on 8 vCPUs (AMD EPYC).", "rev-vdW-DF2 single point of a molecule in our DFT code, with a search for lower electronic states, 3 runs (2 to 3 atoms): 19 to 66 s each on 8 vCPUs (AMD EPYC).", "RPBE single point of a molecule in our DFT code, with a search for lower electronic states, 3 runs (2 to 3 atoms): 9 to 74 s each on 8 vCPUs (AMD EPYC).", "HSE06-D3(BJ) single point of a molecule in our DFT code, with a search for lower electronic states, 2 runs (2 atoms): 17 to 21 s each on 8 vCPUs (AMD EPYC).", "ωB97M-V single point of a molecule in our DFT code, with a search for lower electronic states, 2 runs (2 atoms): 59 to 60 s each on 8 vCPUs (AMD EPYC).", "r²SCAN+rVV10 single point of a molecule in our DFT code, with a search for lower electronic states (3 atoms): 39 s on 16 vCPUs (AMD EPYC).", "rev-vdW-DF2 single point of a molecule in our DFT code, with a search for lower electronic states (3 atoms): 125 s on 16 vCPUs (Intel Xeon).", "RPBE single point of a molecule in our DFT code, with a search for lower electronic states (3 atoms): 60 s on 16 vCPUs (Intel Xeon 6975P-C).", "HSE06-D3(BJ) single point of a molecule in our DFT code, with a search for lower electronic states (3 atoms): 43 s on 16 vCPUs (Intel Xeon 6975P-C).", "ωB97M-V single point of a molecule in our DFT code, with a search for lower electronic states (3 atoms): 107 s on 16 vCPUs (AMD EPYC).", "HSE06-D3(BJ) single point of a molecule in our DFT code, with a search for lower electronic states (3 atoms): 17 s on one H200.", "ωB97M-V single point of a molecule in our DFT code, with a search for lower electronic states (3 atoms): 19 s on one H200.", "r²SCAN+rVV10 single point of the bulk crystal in our DFT code, with a search for lower electronic states (3 atoms): 8 s on 16 vCPUs (AMD EPYC).", "rev-vdW-DF2 single point of the bulk crystal in our DFT code, with a search for lower electronic states (3 atoms): 7 s on 16 vCPUs (AMD EPYC).", "RPBE single point of the bulk crystal in our DFT code, with a search for lower electronic states (3 atoms): 7 s on 16 vCPUs (AMD EPYC).", "HSE06-D3(BJ) single point of the bulk crystal in our DFT code, with a search for lower electronic states (3 atoms): 12 s on one H100."]}